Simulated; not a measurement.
{"film": "Rh", "face": "Rh(111)", "precursor": "Rh(MeCp)(chd)", "co_reactants": ["O3"], "abbreviations": {"MeCpH": "1-methylcyclopentadiene, C6H8", "MeCp": "methylcyclopentadienyl, C6H7", "chd": "1,3-cyclohexadiene, C6H8", "C6H6": "benzene, C6H6"}, "about": "A calculated cycle of thermal atomic layer deposition (ALD), in growth on one face of the film itself, so it says nothing of nucleation on another material. Its values are calculated, and use a measurement only where they say so. The precursor and the process may never have been tried, and volatility wasn't calculated. * marks an adsorbed species, (g) a gas and (s) a solid. Formulas show which atoms are joined, and no multiple bonds.", "caveat": "In rev-vdW-DF2's tests of this slab with Cl, CO and an adatom, a finer k-mesh than the energies' moved an energy of adsorption by up to 0.01 eV (0.6%), a wider cell (where the site was the same) by 0.04 eV (2.1%), and more held layers by 0.06 eV (3.0%), where the percentages are of those energies' mean size. The clean slab has no moment in rev-vdW-DF2, but r²SCAN+rVV10 has a magnetic state that is 3 meV an atom lower, which isn't used.", "series": ["Thermal ALD on Rh(111) with O3, in which the metal's precursor changes", "Thermal ALD on Rh(111) from Rh(MeCp)(chd), in which the co-reactant changes", "Thermal ALD from Rh(MeCp)(chd) and O3, in which the film or its face changes"], "conditions": "Rh(MeCp)(chd) at 10 Pa for 2 s, then O3 at 100 Pa for 10 s, each followed by 5 s in vacuum.", "method": {"slab": "The slab was cut from the crystal at rev-vdW-DF2's lattice (a = 3.811 Å), and is 6.6 Å thick, with its lowest 50% of atoms held.", "dft": "Plane-wave PAW DFT in our DFT code. Each adsorbed fragment and each step was calculated alone on a slab about 11 to 14 Å wide. Learned potentials proposed poses and paths, and rev-vdW-DF2 gave the structures and the adsorbates' harmonic vibrations. r²SCAN+rVV10, optB88-vdW and RPBE are single points on those. optB88-vdW is close kin to rev-vdW-DF2, so their agreement shows little. RPBE has no dispersion, and can leave a molecule unbound on those structures, which acts as a false barrier to its landing, so its kinetics means little for bulky precursors. r²SCAN+rVV10 would make this slab a magnet, so for states with a moment it ran without spin, and rev-vdW-DF2's change with spin was added. ", "network": "The steps were listed by rule: the loss of each ligand, the scissions of small fragments, chosen transfers of H and of ligands, and the ways to volatile products. A step outside that list may be faster. A metal complex or silane that any of our cycles doses is taken only in the pose in which it lands, even where a step makes it on the face. Some have a form that is lower by 0.2 to about 2 eV, so such a step can be far too slow. A larger ligand breaks down only by the one or two routes that a rough search with the learned potential PET-MAD found easiest, and takes H in one order. That choice matters: for one Ru precursor, adding other cycles' carbon fragments cut the growth 7 to 600 times, and the precursor's own deposition thousands of times.", "rates": "Harmonic transition-state theory, on the adsorbates' own modes less a saddle's lowest, with those under 50 cm⁻¹ raised to that, and ideal gases with their full entropy. There's no tunnelling, and equivalent paths count once. Diffusion and a molecule's landing in its adsorbed state are assumed to have no barrier. An atom joins or leaves a solid, with no barrier, as a bare adatom. On a flat face a lone one usually lies well above the solid, so the last ligand may leave more easily at a real step or island. A metal atom can also do so with one of the face's O, as at a kink, and in a further run with one halogen. Either can give etching, which may or may not be real. Where DFT's layers of a compound film's own elements, or of Al or Zn, gather into islands, atoms also pass straight between those and the solids, which can speed etching as well as growth, though a step's values are a lone adatom's. Other atoms first have to leave theirs.", "simulation": "Our own mean-field rate equations, with 15 sites a nm² and nothing fitted to measurements, ran from the clean face for up to 100 cycles. Residues can go on building up for thousands, so even a growth that isn't marked as still changing may later fall, or stop. By-products never return, one with a metal, Si or B but no C or H leaves no faster than its vapour pressure in that functional allows (where it isn't also a reactant, and the calculated solids and 100 Pa of O2 can make it up; RPBE's is often many powers of ten above the others', and can give false etching), and the face keeps its structure. In a cycle, residues stay on top and block the face, and a solid that their chemical potentials favour is only noted. The precursor was also run by itself, on the steps that all its cycles on this face share, and once more with its metal's carbides, nitrides, oxides and phosphides free to grow and one atomic layer of the film within reach. Any carbon of its own can also become graphite, with no barrier, in a third such run, and in no other. In those three its own O, and its N except on a nitride, are crowded as its other fragments are. No other solid has a surface of its own, so the model can miss the growth of an oxide that ends a real window. The cycles ended sooner only where they repeated exactly, or were very slow to integrate. Any others are marked as still changing if their deposit varied by over 5% plus 0.005 atoms a nm² in the last 30, unless they swing. A swing's mean can depend on the time steps. Bare foreign adatoms that are under 1e-20 a site name no solid, unless the face also holds islands of them, or bare carbon chains.", "crowding": "A fragment's binding weakens as in DFT's layers of it, or of one with the same two or more atoms other than H, and steeply beyond the densest, which a small cell can make too sharp for a large ligand. Any other, and NH3, is raised by the layer's spreading pressure times its van der Waals footprint, and if it's volatile by at most its binding. Any attraction in DFT's layers is left out, unless single atoms gather into islands. A gas with a calculated vapour pressure counts as volatile above 1e-4 Pa, a sharp switch that can itself start or stop the growth. Only this cycle's own layers lend their curves, so another cycle on this face may crowd the same fragment differently. A molecule that may lie on top of the layer takes almost no room, so one that evaporates slowly can pile up past a layer. A metal complex's saddle is raised as its reactants are, and any other by the mean of its two sides. There are no hydrogen bonds between unlike species, so NH3 and H2O are hindered too much. In 5678 of our rev-vdW-DF2 calculations of a fragment or a saddle in a layer of another, made after this rule was chosen, the mean rise was 0.52 eV, and 0.80 eV by this rule, whose mean error was 0.50 eV (77% of the rises' mean size). 40% of those layers were of O, CO, Cl or F, and 75% on pure metals. A full layer can jam, since a step's products need their whole size in it, which can give a false lack of growth. Growth can be very sensitive to those sizes: making one residue 7% smaller cut one cycle's a hundredfold, and giving fragments that differ only in H their own sizes, in place of one, moved some onsets by over 200 K, in several functionals alike. The model also assumes that H crowds only H, that bare metal atoms crowd only each other, that a co-reactant's own O, N, halogen, Si, B, Al or Zn species crowd only each other (but for O beside a halide or oxide precursor), and that all the rest crowd each other. In DFT's layers those groups do crowd each other. The assumption stands in for a real layer's defects and for reactions on top of it, so the groups' amounts can add up to more than a real face holds. One further run has a single group. Where a layer was calculated in two cells, and its lone fragment binds more strongly in the wider one than in the narrower, that gain is left out, as is any smaller repulsion."}, "checks_against_measurements": ["This model missed our pass mark against published processes (70% of each outcome right, and temperatures within 50 K, better than guessing their median and 75% in order). So did an earlier version, whose cases guided its changes. It ran at its own doses, on flat faces, and is fitted to no case, but wasn't built blind to any. Growth counted, self-limited or not, at any temperature that the paper tried, unless one foreign solid stayed favoured. The figures are rev-vdW-DF2's. Its new cases are too few for a pass. Of 6 processes that grew the metal, it grew it in 3, but all of those are just old cases with one more dose. In 6 that grew an oxide or a nitride, it grew no metal, but nothing else either. For 7 precursors, its temperatures of decomposition were a mean 219 K from the published ones (42% of the absolute temperature; +162 K with its sign), or 120 K (23%; +40 K) if their carbon can become graphite, against 85 K for guessing their median. Many of the published ones are only upper bounds, and one is disputed. On the old cases, which are no test of the changes, it grew the metal in 19 of the 24 that did (RPBE in 4, and rev-vdW-DF2 in 2 if every adsorbate crowds every other), and wrongly in 3 of the 11 that didn't. It was off by 78 K (16%; +58 K) in 18 lowest reported temperatures of growth, against 47 K for guessing, and by 267 K (50%; +255 K) in 8 of decomposition, or 126 K (24%; +37 K) with graphite, against 86 K. Temperatures outside 50 to 650 °C count as those ends, and without graphite 9 of the 15 precursors didn't decompose below 650 °C. Most of the processes that grew the metal burn the ligands of Ru, Rh or Ir, and none confirms the model's growth from a chloride, or of a silicide or an aluminide.", "Against the tabulated enthalpies of 26 whole reactions of 12 precursors (halides, carbonyls and RuO₄), for each molecule of precursor, the mean absolute error was 1.57 eV (47% of the mean size) in rev-vdW-DF2, 1.59 (47%) in r²SCAN+rVV10, 1.94 (57%) in optB88-vdW and 1.76 (52%) in RPBE. Every one was too far uphill in every method, so the methods' spread doesn't show this error. VASP repeated three of them in all but RPBE, and was a further 0.05 to 0.36 eV uphill (2% to 13% of the error). In rev-vdW-DF2, 93 differences between them of over 0.3 eV (5.1 on average) were 15% off, and 95% had the right sign. So rev-vdW-DF2 missed our pass mark (0.5 eV and 15%). For 3 that burn two precursors' ligands, the mean absolute error was 5.53 eV (8.9% of the mean size) in rev-vdW-DF2, 4.46 (7.1%) in r²SCAN+rVV10, 5.67 (9.1%) in optB88-vdW and 4.88 (7.8%) in RPBE. So rev-vdW-DF2 missed our pass mark (the same).", "Against 15 barriers of small molecules on Ru, Rh, Ir and NiAl, derived from measurements (three are those of functionals that match molecular beams, one of them RPBE), the mean absolute error was 0.41 eV (46% of the mean size) in rev-vdW-DF2, 0.50 (55%) in r²SCAN+rVV10, 0.35 (39%) in optB88-vdW and 0.16 (18%) in RPBE. On average rev-vdW-DF2 put the 7 from the gas 0.56 eV (77%) too low, the 5 splittings on the surface 0.29 eV (31%) too low and the 3 recombinations 0.28 eV (22%) too high. In rev-vdW-DF2, 29 differences between them of over 0.2 eV (0.87 on average) were 58% off, and 86% had the right sign. So rev-vdW-DF2 missed our pass mark (0.2 eV and 25%, with differences under 50% off and 85% right in sign). RPBE met it. Trends between faces are barely tested. No measured case had a halogen, a precursor or a large ligand, or was on Mo or a silicide.", "Against 9 binding energies of H, O and small molecules on Ru, Rh and Ir, derived from measurements, the mean absolute error was 0.33 eV (29% of the mean size) in rev-vdW-DF2, 0.49 (43%) in r²SCAN+rVV10, 0.33 (29%) in optB88-vdW and 0.29 (25%) in RPBE. In rev-vdW-DF2, all of them were too strong. RPBE's error is mostly that of NH₃ and two alkanes, which it binds too weakly or not at all. In rev-vdW-DF2, 7 differences between them of over 0.2 eV (0.61 on average) were 25% off, and 100% had the right sign. So rev-vdW-DF2 missed our pass mark (0.2 eV and 25%, with differences under 50% off and 85% right in sign). Trends between faces are barely tested. No measured case had a halogen, a precursor or a large ligand, or was on Mo or a compound."], "this_network": {"fragments": 112, "steps": {"with a saddle": 189, "with no saddle on their lowest proposed path": 1, "with an estimated top": 4, "dropped, since a fragment of theirs falls apart by itself": 1, "left out for want of a value": 1}, "layers": 12, "left_out": ["CH2* + O* → CH* + OH*"]}, "how_steps_are_given": "Each functional's list is the reaction energy and the barrier (electronic, in eV), and log10 of the rate constant per second at 200, 300 and 400 °C. All are for the bare face, and count from reactants that lie apart, so crowding changes them. A rate is the constant times each reactant's coverage, and a landing's is for one site at its dose's pressure. The bonds and the prefactor are rev-vdW-DF2's, and the prefactor goes with the electronic barrier at 300 °C. The lists of fastest steps rank only scissions, chosen transfers and desorption, and not additions or most other reverse steps, which may be faster.", "cycle": {"simulation": "rev-vdW-DF2's at 300 °C", "outcome": "self-limited growth", "its last cycle's balance for each Rh atom, to two figures, without traces but with side reactions, which an endless supply of gas can make huge": "Rh(MeCp)(chd)(g) + 6.2e+06 O3(g) → Rh(s) + 0.59 C6H6(g) + 8.3 CO2(g) + 0.16 CO(g) + 2.5 H2(g) + 9.4e+06 O2(g) + 3.2 H2O(g)", "route": "One closed route along that cycle's net flows, for one unit of Rh. Others run beside it, so its net reaction needn't be the balance.", "net": {"reaction": "Rh(MeCp)(chd)(g) + 33/2 O3(g) → Rh(s) + C6H6(g) + 6 CO2(g) + 33/2 O2(g) + 9/2 H2O(g)", "electronic energy, and free energy at 200, 300 and 400 °C with each gas at 1 bar, in eV": {"rev-vdW-DF2": [-56.49, -63.51, -65.03, -66.51], "r²SCAN+rVV10": [-64.23, -71.25, -72.77, -74.25], "optB88-vdW": [-57.44, -64.46, -65.98, -67.46], "RPBE": [-58.85, -65.87, -67.39, -68.87]}, "agreement": "The functionals agree on the sign at 300 °C, where they differ by up to 7.74 eV, or 11% of its mean size.", "by_other_methods": {"about": "Enthalpy at 298 K, partly from measurement. The gases and the solid's free atoms are in each method, in Gaussians, with rev-vdW-DF2's vibrations. The atoms condense by their elements' measured enthalpies of sublimation (CRC Handbook, 2000), and a compound forms from its elements in rev-vdW-DF2. It has no spin–orbit coupling, whose lowering of a heavy atom would put deposition further downhill. No rate or simulation uses it. Against the tabulated enthalpies of 12 reductions of gaseous halides and oxides by H₂, the mean absolute error was 0.46 eV (20% of the mean size) in ωB97M-V, 0.55 (23%) in ωB97M(2) and 0.35 (15%) in CCSD(T). So ωB97M-V missed our pass mark (0.5 eV and 15%). On the 26 reactions by which the slabs' methods were checked, the mean absolute error was 0.72 eV (21% of the mean size) in ωB97M-V, 0.85 (25%) in ωB97M(2) and 0.32 (9.4%) in CCSD(T). On the 3 that burn ligands, the mean absolute error was 1.68 eV (2.7% of the mean size) in ωB97M-V, 1.68 (2.7%) in ωB97M(2) and 0.32 (2.1%) in CCSD(T) (on the 1 that gave a value). No scored case had Rh or Ir.", "enthalpy_at_25_°C_eV": {"CCSD(T)": -62.54, "ωB97M-V": -67.91, "ωB97M(2)": -66.63}}}, "doses": [{"dose": "Rh(MeCp)(chd)", "sum": "Rh(MeCp)(chd)(g) + 5 O* → Rh(s) + C6H6(g) + CCHCHCHC* + CO2(g) + 3 H2O(g)", "steps": [{"step": "Rh(MeCp)(chd)(g) → Rh(MeCp)(chd)*", "rev-vdW-DF2": [-1.35, 0.0, 3.7, 3.7, 3.6], "r²SCAN+rVV10": [-1.73, 0.0, 3.7, 3.7, 3.6], "optB88-vdW": [-1.36, 0.0, 3.7, 3.7, 3.6], "RPBE": [0.51, 0.51, -6.1, -5.1, -4.3]}, {"step": "Rh(MeCp)(chd)* → Rh(cyclo[C(CH2)CHCHCHCH])(chd)* + H*", "rev-vdW-DF2": [-2.24, 0.35, 10.3, 10.7, 11.1], "r²SCAN+rVV10": [-2.54, 0.31, 10.7, 11.1, 11.4], "optB88-vdW": [-2.16, 0.45, 9.2, 9.9, 10.3], "RPBE": [-1.04, 0.53, 8.4, 9.1, 9.7], "bonds_at_the_saddle": "C–H 1.43 Å", "log10_prefactor": 13.8}, {"step": "Rh(cyclo[C(CH2)CHCHCHCH])(chd)* → Rh(chd)* + cyclo[C(CH2)CHCHCHCH]*", "note": "Its lowest proposed path had no saddle. Any further barrier is the height of a pose on that path over the lowest one.", "rev-vdW-DF2": [-0.29, 0.21, 10.7, 11.1, 11.3], "r²SCAN+rVV10": [-0.23, 0.2, 10.8, 11.1, 11.4], "optB88-vdW": [-0.29, 0.21, 10.7, 11.1, 11.3], "RPBE": [-0.85, 0.18, 11.0, 11.3, 11.6], "log10_prefactor": 12.9}, {"step": "Rh(chd)* → Rh(cyclo[CH2CHCHCHCHCH])* + H*", "rev-vdW-DF2": [-0.45, 0.58, 6.8, 7.7, 8.3], "r²SCAN+rVV10": [-0.64, 0.51, 7.5, 8.3, 8.8], "optB88-vdW": [-0.33, 0.63, 6.2, 7.2, 7.9], "RPBE": [0.3, 1.04, 1.8, 3.5, 4.8], "bonds_at_the_saddle": "C–H 1.18 Å", "log10_prefactor": 12.7}, {"step": "Rh(cyclo[CH2CHCHCHCHCH])* → Rh* + cyclo[CH2CHCHCHCHCH]*", "note": "Its top is the highest of several saddles.", "rev-vdW-DF2": [-0.04, 0.8, 4.4, 5.8, 6.9], "r²SCAN+rVV10": [-0.05, 0.88, 3.5, 5.1, 6.2], "optB88-vdW": [-0.01, 0.79, 4.4, 5.9, 6.9], "RPBE": [0.1, 0.73, 5.1, 6.4, 7.3], "bonds_at_the_saddle": "Rh–C 2.10 Å", "log10_prefactor": 12.8}, {"step": "cyclo[CH2CHCHCHCHCH]* → C6H6* + H*", "rev-vdW-DF2": [-0.6, 0.34, 10.4, 10.8, 11.2], "r²SCAN+rVV10": [-0.66, 0.33, 10.4, 10.9, 11.2], "optB88-vdW": [-0.53, 0.43, 9.5, 10.1, 10.5], "RPBE": [-0.47, 0.44, 9.3, 10.0, 10.4], "bonds_at_the_saddle": "C–H 1.51 Å", "log10_prefactor": 13.8}, {"step": "cyclo[C(CH2)CHCHCHCH]* → cyclo[C(CH)CHCHCHCH]* + H*", "rev-vdW-DF2": [0.47, 0.96, 4.2, 5.7, 6.8], "r²SCAN+rVV10": [0.44, 0.96, 4.2, 5.7, 6.8], "optB88-vdW": [0.59, 1.08, 2.9, 4.7, 5.9], "RPBE": [0.59, 1.08, 2.9, 4.7, 5.9], "bonds_at_the_saddle": "C–H 1.65 Å", "log10_prefactor": 14.2}, {"step": "C6H6* → C6H6(g)", "rev-vdW-DF2": [2.39, 2.39, -7.8, -3.4, -0.4], "r²SCAN+rVV10": [2.81, 2.81, -12.3, -7.1, -3.5], "optB88-vdW": [2.21, 2.21, -5.9, -1.8, 1.0], "RPBE": [0.61, 0.61, 11.1, 12.2, 13.0], "log10_prefactor": 17.6}, {"step": "cyclo[C(CH)CHCHCHCH]* → cyclo[C(C)CHCHCHCH]* + H*", "rev-vdW-DF2": [-0.03, 0.57, 8.2, 9.1, 9.7], "r²SCAN+rVV10": [-0.13, 0.51, 8.8, 9.6, 10.1], "optB88-vdW": [0.06, 0.65, 7.3, 8.4, 9.1], "RPBE": [0.05, 0.63, 7.5, 8.5, 9.2], "bonds_at_the_saddle": "C–H 1.58 Å", "log10_prefactor": 14.1}, {"step": "cyclo[C(C)CHCHCHCH]* → cyclo[C(C)CCHCHCH]* + H*", "rev-vdW-DF2": [0.6, 1.14, 3.0, 4.9, 6.2], "r²SCAN+rVV10": [0.61, 1.19, 2.4, 4.4, 5.8], "optB88-vdW": [0.59, 1.13, 3.1, 5.0, 6.3], "RPBE": [0.45, 1.01, 4.3, 6.0, 7.2], "bonds_at_the_saddle": "C–H 1.63 Å", "log10_prefactor": 14.9}, {"step": "cyclo[C(C)CCHCHCH]* → CCHCHCHCC*", "rev-vdW-DF2": [-0.41, 0.73, 6.2, 7.6, 8.5], "r²SCAN+rVV10": [-0.42, 0.79, 5.5, 7.0, 8.0], "optB88-vdW": [-0.47, 0.71, 6.4, 7.7, 8.6], "RPBE": [-0.63, 0.57, 7.9, 9.0, 9.7], "bonds_at_the_saddle": "C–C 1.94 Å", "log10_prefactor": 13.9}, {"step": "CCHCHCHCC* → CCHCHCHC* + C*", "rev-vdW-DF2": [-0.44, 0.83, 4.7, 6.1, 7.1], "r²SCAN+rVV10": [-0.67, 0.8, 4.9, 6.3, 7.3], "optB88-vdW": [-0.29, 0.92, 3.7, 5.3, 6.4], "RPBE": [-0.06, 0.98, 3.0, 4.7, 6.0], "bonds_at_the_saddle": "C–C 1.97 Å", "log10_prefactor": 13.4}, {"step": "Rh* → Rh(s)", "reaction_energy_eV": {"rev-vdW-DF2": -1.55, "r²SCAN+rVV10": -1.62, "optB88-vdW": -1.47, "RPBE": -1.36}}, {"step": "H* + O* → OH*", "times": "6", "rev-vdW-DF2": [0.29, 1.29, 0.6, 2.9, 4.5], "r²SCAN+rVV10": [0.29, 1.4, -0.6, 1.9, 3.7], "optB88-vdW": [0.25, 1.3, 0.4, 2.8, 4.4], "RPBE": [0.3, 1.27, 0.8, 3.1, 4.7], "bonds_at_the_saddle": "O–H 1.36 Å", "log10_prefactor": 14.2}, {"step": "2 OH* → H2O* + O*", "times": "3", "rev-vdW-DF2": [-0.26, 0.11, 12.1, 12.2, 12.2], "r²SCAN+rVV10": [-0.11, 0.26, 10.5, 10.9, 11.1], "optB88-vdW": [-0.26, 0.11, 12.1, 12.2, 12.2], "RPBE": [-0.53, 0.0, 13.0, 13.1, 13.1], "bonds_at_the_saddle": "O–H 1.32 Å, H–O 1.14 Å", "log10_prefactor": 13.2}, {"step": "H2O* → H2O(g)", "times": "3", "rev-vdW-DF2": [0.5, 0.5, 10.1, 10.8, 11.3], "r²SCAN+rVV10": [0.64, 0.64, 8.6, 9.6, 10.2], "optB88-vdW": [0.51, 0.51, 10.0, 10.7, 11.2], "RPBE": [0.08, 0.08, 13.0, 13.1, 13.1], "log10_prefactor": 15.2}, {"step": "CCHCHCO* → CHCHC* + CO*", "rev-vdW-DF2": [-0.43, 0.87, 4.9, 6.5, 7.6], "r²SCAN+rVV10": [-0.47, 0.92, 4.3, 6.0, 7.2], "optB88-vdW": [-0.42, 0.87, 4.9, 6.5, 7.6], "RPBE": [-0.56, 0.68, 6.9, 8.1, 9.0], "bonds_at_the_saddle": "C–C 1.80 Å", "log10_prefactor": 14.1}, {"step": "CHCHC* + C* → CCHCHC*", "rev-vdW-DF2": [-0.54, 0.99, 2.3, 4.2, 5.5], "r²SCAN+rVV10": [-0.39, 1.15, 0.7, 2.8, 4.3], "optB88-vdW": [-0.56, 1.0, 2.2, 4.1, 5.4], "RPBE": [-0.59, 0.99, 2.4, 4.2, 5.5], "bonds_at_the_saddle": "C–C 2.08 Å", "log10_prefactor": 12.9}, {"step": "CCHCHC* + O* → CCHCHCO*", "rev-vdW-DF2": [0.0, 1.73, -4.7, -1.5, 0.8], "r²SCAN+rVV10": [0.07, 1.94, -6.9, -3.3, -0.8], "optB88-vdW": [-0.02, 1.65, -3.8, -0.8, 1.4], "RPBE": [-0.1, 1.61, -3.4, -0.4, 1.7], "bonds_at_the_saddle": "C–O 1.89 Å", "log10_prefactor": 13.8}, {"step": "CO* + O* → CO2*", "rev-vdW-DF2": [0.95, 1.43, -2.1, 0.6, 2.5], "r²SCAN+rVV10": [1.12, 1.54, -3.2, -0.3, 1.7], "optB88-vdW": [0.86, 1.39, -1.6, 1.0, 2.9], "RPBE": [0.38, 1.36, -1.2, 1.3, 3.1], "bonds_at_the_saddle": "O–C 1.78 Å", "log10_prefactor": 13.2}, {"step": "CO2* → CO2(g)", "rev-vdW-DF2": [0.17, 0.17, 12.3, 12.4, 12.5], "r²SCAN+rVV10": [0.27, 0.27, 11.3, 11.6, 11.8], "optB88-vdW": [0.23, 0.23, 11.7, 11.9, 12.1], "RPBE": [-0.11, 0.0, 13.0, 13.1, 13.1], "log10_prefactor": 14.0}]}, {"dose": "O3", "sum": "CCHCHCHC* + 33/2 O3(g) → 5 CO2(g) + 33/2 O2(g) + 3/2 H2O(g) + 5 O*", "steps": [{"step": "O3(g) → O2* + O*", "times": "33/2", "note": "No minimum was found for O3*, whose pieces stand for it.", "rev-vdW-DF2": [-5.22, 0.0, 5.1, 5.0, 5.0], "r²SCAN+rVV10": [-5.83, 0.0, 5.1, 5.0, 5.0], "optB88-vdW": [-5.32, 0.0, 5.1, 5.0, 5.0], "RPBE": [-4.15, 0.0, 5.1, 5.0, 5.0]}, {"step": "CCHCHCHC* + O* → CCHCHCHCO*", "rev-vdW-DF2": [0.28, 1.66, -4.6, -1.5, 0.6], "r²SCAN+rVV10": [0.32, 1.81, -6.2, -2.8, -0.5], "optB88-vdW": [0.32, 1.68, -4.8, -1.7, 0.5], "RPBE": [0.29, 1.7, -5.0, -1.9, 0.4], "bonds_at_the_saddle": "C–O 1.89 Å", "log10_prefactor": 13.1}, {"step": "CCHCHCHCO* → CHCHCHC* + CO*", "rev-vdW-DF2": [-0.66, 0.7, 6.7, 8.0, 8.8], "r²SCAN+rVV10": [-0.68, 0.77, 6.0, 7.3, 8.3], "optB88-vdW": [-0.6, 0.71, 6.6, 7.9, 8.8], "RPBE": [-0.77, 0.53, 8.6, 9.5, 10.1], "bonds_at_the_saddle": "C–C 1.82 Å", "log10_prefactor": 14.1}, {"step": "CHCHCHC* → CCHCHC* + H*", "rev-vdW-DF2": [-0.25, 0.33, 10.8, 11.2, 11.5], "r²SCAN+rVV10": [-0.31, 0.3, 11.0, 11.4, 11.7], "optB88-vdW": [-0.21, 0.38, 10.2, 10.7, 11.1], "RPBE": [-0.23, 0.36, 10.4, 10.9, 11.3], "bonds_at_the_saddle": "C–H 1.57 Å", "log10_prefactor": 14.1}, {"step": "CCHCHC* + O* → CCHCHCO*", "values": "as above"}, {"step": "CCHCHCO* → CHCHC* + CO*", "values": "as above"}, {"step": "CHCHC* → CCHC* + H*", "rev-vdW-DF2": [0.23, 0.75, 6.4, 7.6, 8.4], "r²SCAN+rVV10": [0.19, 0.75, 6.4, 7.6, 8.4], "optB88-vdW": [0.32, 0.84, 5.5, 6.8, 7.8], "RPBE": [0.29, 0.81, 5.8, 7.1, 8.0], "bonds_at_the_saddle": "C–H 1.63 Å", "log10_prefactor": 14.2}, {"step": "CCHC* → CHC* + C*", "rev-vdW-DF2": [-0.02, 1.13, 2.1, 4.2, 5.6], "r²SCAN+rVV10": [-0.18, 1.13, 2.2, 4.2, 5.6], "optB88-vdW": [0.04, 1.13, 2.2, 4.2, 5.6], "RPBE": [0.07, 1.18, 1.6, 3.7, 5.2], "bonds_at_the_saddle": "C–C 2.15 Å", "log10_prefactor": 14.1}, {"step": "CHC* + O* → CHCO*", "rev-vdW-DF2": [-0.22, 1.61, -4.2, -1.2, 0.9], "r²SCAN+rVV10": [-0.03, 1.78, -6.0, -2.7, -0.3], "optB88-vdW": [-0.32, 1.57, -3.7, -0.8, 1.3], "RPBE": [-0.56, 1.57, -3.8, -0.9, 1.2], "bonds_at_the_saddle": "C–O 1.90 Å", "log10_prefactor": 13.0}, {"step": "CHCO* → CO* + CH*", "rev-vdW-DF2": [-1.19, 0.24, 11.0, 11.4, 11.7], "r²SCAN+rVV10": [-1.33, 0.2, 11.4, 11.8, 12.0], "optB88-vdW": [-1.13, 0.32, 10.1, 10.7, 11.0], "RPBE": [-1.11, 0.31, 10.2, 10.8, 11.1], "bonds_at_the_saddle": "C–C 1.59 Å", "log10_prefactor": 13.5}, {"step": "O2* → O2(g)", "times": "33/2", "rev-vdW-DF2": [1.7, 1.7, -1.0, 2.1, 4.2], "r²SCAN+rVV10": [1.71, 1.71, -1.1, 2.0, 4.1], "optB88-vdW": [1.73, 1.73, -1.3, 1.8, 3.9], "RPBE": [0.92, 0.92, 7.3, 8.9, 10.0], "log10_prefactor": 17.0}, {"step": "CH* + O* → HCO*", "rev-vdW-DF2": [0.4, 1.68, -4.6, -1.5, 0.7], "r²SCAN+rVV10": [0.52, 1.84, -6.3, -2.9, -0.4], "optB88-vdW": [0.36, 1.69, -4.6, -1.5, 0.7], "RPBE": [0.28, 1.66, -4.4, -1.3, 0.9], "bonds_at_the_saddle": "C–O 1.81 Å", "log10_prefactor": 13.3}, {"step": "HCO* → CO* + H*", "rev-vdW-DF2": [-1.08, 0.34, 10.3, 10.8, 11.2], "r²SCAN+rVV10": [-1.15, 0.31, 10.7, 11.2, 11.5], "optB88-vdW": [-1.01, 0.39, 9.8, 10.4, 10.9], "RPBE": [-1.15, 0.35, 10.2, 10.8, 11.2], "bonds_at_the_saddle": "C–H 1.19 Å", "log10_prefactor": 13.9}, {"step": "C* + O* → CO*", "rev-vdW-DF2": [-0.96, 1.84, -6.1, -2.7, -0.3], "r²SCAN+rVV10": [-0.79, 2.03, -8.2, -4.4, -1.8], "optB88-vdW": [-1.0, 1.84, -6.1, -2.7, -0.3], "RPBE": [-1.24, 1.8, -5.7, -2.4, 0.0], "bonds_at_the_saddle": "C–O 1.86 Å", "log10_prefactor": 13.5}, {"step": "CO* + O* → CO2*", "times": "5", "values": "as above"}, {"step": "CO2* → CO2(g)", "times": "5", "values": "as above"}, {"step": "H* + O* → OH*", "times": "3/2", "values": "as above"}, {"step": "OH* + H* → H2O*", "times": "3/2", "rev-vdW-DF2": [0.03, 0.95, 4.0, 5.8, 7.0], "r²SCAN+rVV10": [0.17, 1.14, 2.0, 4.1, 5.5], "optB88-vdW": [-0.01, 0.94, 4.1, 5.8, 7.0], "RPBE": [-0.24, 0.77, 5.9, 7.3, 8.3], "bonds_at_the_saddle": "O–H 1.53 Å", "log10_prefactor": 14.1}, {"step": "H2O* → H2O(g)", "times": "3/2", "values": "as above"}]}]}, "competing_reactions": {"fastest_steps_of_each_reactant_and_ligand": {"Rh(MeCp)(chd)*": [{"step": "Rh(MeCp)(chd)* → Rh(cyclo[C(CH2)CHCHCHCH])(chd)* + H*", "values": "as above"}, {"step": "Rh(MeCp)(chd)* + O* → Rh(chd)* + cyclo[C(CH3)(O)CHCHCHCH]*", "note": "Its top isn't a converged saddle, but is held where a learned potential's was.", "rev-vdW-DF2": [-1.17, 0.26, 9.5, 9.9, 10.2], "r²SCAN+rVV10": [-1.21, 0.28, 9.3, 9.7, 10.1], "optB88-vdW": [-1.19, 0.23, 9.7, 10.1, 10.4], "RPBE": [-0.84, 0.47, 7.3, 8.1, 8.7], "log10_prefactor": 12.2}, {"step": "Rh(MeCp)(chd)* → Rh(chd)* + (MeCp)*", "note": "Its top isn't a converged saddle, but is held where a learned potential's was.", "rev-vdW-DF2": [-2.11, 0.34, 8.5, 9.1, 9.5], "r²SCAN+rVV10": [-2.26, 0.36, 8.3, 8.9, 9.4], "optB88-vdW": [-2.11, 0.34, 8.5, 9.1, 9.6], "RPBE": [-1.68, 0.43, 7.6, 8.4, 8.9], "log10_prefactor": 12.1}, {"step": "Rh(MeCp)(chd)* → Rh(MeCp)(chd)(g)", "rev-vdW-DF2": [1.35, 1.35, 3.0, 5.4, 7.1], "r²SCAN+rVV10": [1.73, 1.73, -1.1, 2.1, 4.3], "optB88-vdW": [1.36, 1.36, 2.8, 5.3, 7.0], "RPBE": [-0.51, 0.0, 13.0, 13.1, 13.1], "log10_prefactor": 17.3}], "(MeCp)*": [{"step": "(MeCp)* → cyclo[C(CH2)CHCHCHCH]* + H*", "rev-vdW-DF2": [-0.42, 0.38, 10.3, 10.8, 11.2], "r²SCAN+rVV10": [-0.51, 0.34, 10.8, 11.2, 11.5], "optB88-vdW": [-0.34, 0.47, 9.3, 10.0, 10.5], "RPBE": [-0.21, 0.56, 8.4, 9.3, 9.8], "bonds_at_the_saddle": "C–H 1.42 Å", "log10_prefactor": 14.1}, {"step": "(MeCp)* + O* → cyclo[C(CH2)CHCHCHCH]* + OH*", "rev-vdW-DF2": [-0.13, 1.1, 2.3, 4.1, 5.3], "r²SCAN+rVV10": [-0.23, 1.16, 1.7, 3.6, 4.9], "optB88-vdW": [-0.09, 1.11, 2.2, 4.0, 5.3], "RPBE": [0.09, 1.16, 1.6, 3.6, 4.9], "bonds_at_the_saddle": "C–H 1.48 Å, H–O 1.12 Å", "log10_prefactor": 13.7}], "chd*": [{"step": "chd* → cyclo[CH2CHCHCHCHCH]* + H*", "rev-vdW-DF2": [-0.62, 0.29, 10.2, 10.7, 11.1], "r²SCAN+rVV10": [-0.73, 0.28, 10.3, 10.8, 11.1], "optB88-vdW": [-0.52, 0.32, 9.9, 10.4, 10.8], "RPBE": [-0.45, 0.31, 10.0, 10.5, 10.9], "bonds_at_the_saddle": "C–H 1.14 Å", "log10_prefactor": 13.3}, {"step": "chd* → chd(g)", "rev-vdW-DF2": [2.4, 2.4, -7.2, -2.7, 0.4], "r²SCAN+rVV10": [2.81, 2.81, -11.5, -6.3, -2.7], "optB88-vdW": [2.3, 2.3, -6.1, -1.9, 1.1], "RPBE": [0.7, 0.7, 11.0, 12.2, 13.1], "log10_prefactor": 18.4}]}, "the_precursor_alone": {"about": "One dose and purge of the precursor on the clean face at 400 °C, in rev-vdW-DF2's simulation.", "gases_given_off_less_taken_up_per_nm2": {"H2(g)": 6.8, "Rh(MeCp)(chd)(g)": -1.7, "C6H6(g)": 0.38, "chd(g)": 0.0058}, "left_on_each_nm2": {"CCHCHC*": 2.4, "CCHCHCHC*": 1.7}, "one_of_its_routes": "Rh(MeCp)(chd)(g) → Rh(s) + C6H6(g) + CCHCHCHC* + 1/4 CCHCHC* + 11/4 H2(g)", "steps": [{"step": "Rh(MeCp)(chd)(g) → Rh(MeCp)(chd)*", "values": "as above"}, {"step": "Rh(MeCp)(chd)* → Rh(cyclo[C(CH2)CHCHCHCH])(chd)* + H*", "values": "as above"}, {"step": "Rh(cyclo[C(CH2)CHCHCHCH])(chd)* → Rh(chd)* + cyclo[C(CH2)CHCHCHCH]*", "values": "as above"}, {"step": "Rh(chd)* → Rh(cyclo[CH2CHCHCHCHCH])* + H*", "values": "as above"}, {"step": "Rh(cyclo[CH2CHCHCHCHCH])* → Rh* + cyclo[CH2CHCHCHCHCH]*", "values": "as above"}, {"step": "cyclo[CH2CHCHCHCHCH]* → C6H6* + H*", "values": "as above"}, {"step": "cyclo[C(CH2)CHCHCHCH]* → cyclo[C(CH)CHCHCHCH]* + H*", "values": "as above"}, {"step": "C6H6* → C6H6(g)", "values": "as above"}, {"step": "cyclo[C(CH)CHCHCHCH]* → cyclo[C(C)CHCHCHCH]* + H*", "values": "as above"}, {"step": "cyclo[C(C)CHCHCHCH]* → cyclo[C(C)CCHCHCH]* + H*", "values": "as above"}, {"step": "cyclo[C(C)CCHCHCH]* → CCHCHCHCC*", "values": "as above"}, {"step": "CCHCHCHCC* → CCHCHCHC* + C*", "values": "as above"}, {"step": "C* + H* → CH*", "times": "1/2", "rev-vdW-DF2": [-0.28, 0.74, 5.5, 6.9, 7.8], "r²SCAN+rVV10": [-0.17, 0.82, 4.7, 6.2, 7.3], "optB88-vdW": [-0.35, 0.74, 5.5, 6.9, 7.9], "RPBE": [-0.37, 0.73, 5.6, 7.0, 8.0], "bonds_at_the_saddle": "C–H 1.61 Å", "log10_prefactor": 13.4}, {"step": "CH* + C* → CHC*", "times": "1/4", "rev-vdW-DF2": [0.45, 1.33, -1.1, 1.3, 3.1], "r²SCAN+rVV10": [0.57, 1.42, -2.1, 0.5, 2.4], "optB88-vdW": [0.45, 1.31, -1.0, 1.5, 3.2], "RPBE": [0.42, 1.3, -0.8, 1.6, 3.3], "bonds_at_the_saddle": "C–C 2.29 Å", "log10_prefactor": 13.0}, {"step": "CHC* + CH* → CHCHC*", "times": "1/4", "rev-vdW-DF2": [0.07, 1.21, 0.1, 2.3, 3.9], "r²SCAN+rVV10": [0.16, 1.35, -1.4, 1.2, 2.9], "optB88-vdW": [0.0, 1.17, 0.5, 2.7, 4.2], "RPBE": [0.01, 1.19, 0.3, 2.5, 4.1], "bonds_at_the_saddle": "C–C 2.00 Å", "log10_prefactor": 13.0}, {"step": "CHCHC* + C* → CCHCHC*", "times": "1/4", "values": "as above"}, {"step": "2 H* → H2*, with no saddle by assumption", "times": "11/4", "note": "Many starts of H2* fell apart as they relaxed on the learned potential PET-MAD, so the simulation lets it split and rejoin with no saddle, beside any path that has one. DFT didn't test that.", "reaction_energy_eV": {"rev-vdW-DF2": 0.57, "r²SCAN+rVV10": 0.62, "optB88-vdW": 0.53, "RPBE": 0.53}}, {"step": "H2* → H2(g)", "times": "11/4", "rev-vdW-DF2": [0.47, 0.47, 9.4, 10.2, 10.7], "r²SCAN+rVV10": [0.65, 0.65, 7.4, 8.6, 9.3], "optB88-vdW": [0.39, 0.39, 10.3, 10.9, 11.3], "RPBE": [0.22, 0.22, 12.0, 12.3, 12.6], "log10_prefactor": 14.3}, {"step": "Rh* → Rh(s)", "values": "as above"}]}, "by_thermodynamics": {"about": "Each reactant's most favourable overall reaction by itself or with the film, whatever its rate, among the calculated solids and this network's gases, by rev-vdW-DF2's free energy at 300 °C.", "Rh(MeCp)(chd)": {"reaction": "Rh(MeCp)(chd)(g) → Rh(s) + 33/4 C(s) + 15/4 CH4(g)", "electronic energy, and free energy at 200, 300 and 400 °C with each gas at 1 bar, in eV": {"rev-vdW-DF2": [-4.95, -6.7, -7.03, -7.34], "r²SCAN+rVV10": [-5.11, -6.86, -7.19, -7.49], "optB88-vdW": [-5.15, -6.9, -7.22, -7.53], "RPBE": [-4.02, -5.77, -6.1, -6.41]}, "agreement": "The functionals agree on the sign at 300 °C, where they differ by up to 1.12 eV, or 16% of its mean size."}, "O3": {"reaction": "3/2 Rh(s) + O3(g) → 3/2 RhO2(s)", "electronic energy, and free energy at 200, 300 and 400 °C with each gas at 1 bar, in eV": {"rev-vdW-DF2": [-5.55, -4.43, -4.21, -3.99], "r²SCAN+rVV10": [-6.35, -5.22, -5.01, -4.79], "optB88-vdW": [-5.94, -4.82, -4.6, -4.38], "RPBE": [-4.22, -3.1, -2.88, -2.67]}, "agreement": "The functionals agree on the sign at 300 °C, where they differ by up to 2.13 eV, or 51% of its mean size."}}, "decomposition_in_the_gas": {"method": "Single points in Gaussian bases in our DFT code, on PBE0-D3(BJ) structures, for the single steps that a search with the learned potential OrbMol-v2 found likeliest. Saddles have transition-state theory's rates, and bonds that break without one a ceiling, from rejoining at every collision. The rates are for 10 Pa of the vapour in 100 Pa of N2, and are forward ones alone, so less is lost where the products rejoin. Surfaces, chains and routes of several steps aren't counted, and can be far faster. Against 5 measured rates of silanes' and aluminium alkyls' eliminations at high pressure, the rates were off by a mean factor of 18.1 in ωB97M-V, 19.8 in PBE0-D3(BJ) and 86.0 in r²SCAN-D4. As free-energy barriers, in ωB97M-V, 8 differences between them of over 0.2 eV (0.68 on average) were 29% off, and 100% had the right sign. So ωB97M-V missed our pass mark (tenfold, with differences under 50% off and 85% right in sign). No transition metal's rate was checked, nor the slowing at low pressure. These rates aren't in the simulation.", "Rh(MeCp)(chd)": {"fastest_at_400_°C": "Rh(MeCp)(chd) → Rh(MeCp) + chd", "doubts": ["A cyclic diene can pass its hydrogens to the metal and on to another ligand, or lose them as H2, in several steps, which the total lacks.", "Some of these results are doubtful; see the notes after them."], "log10 of a ceiling on the calculated channels' forward rate per second at 200, 300 and 400 °C": {"ωB97M-V": [-13.5, -7.5, -3.3], "PBE0-D3(BJ)": [-15.7, -9.3, -4.8], "r²SCAN-D4": [-18.0, -11.2, -6.4], "ωB97M(2)": [-20.7, -13.4, -8.3], "CCSD(T)": [-19.2, -12.2, -7.3]}, "notes_on_the_results": {"doubts": ["The fastest channel, Rh(MeCp)(chd) → Rh(MeCp) + chd, needs a change of spin, so its real rate may be lower by many powers of ten.", "ωB97M-V's energy of Rh(MeCp)(chd) → Rh(MeCp) + chd is 52 kJ/mol below CCSD(T)'s 373 (both electronic), so the main value is unsure."]}}, "O3": {"fastest_at_400_°C": "O3 → O2 + O", "log10 of a ceiling on the calculated channels' forward rate per second at 200, 300 and 400 °C": {"ωB97M-V": [0.5, 1.8, 2.7], "PBE0-D3(BJ)": [0.5, 1.8, 2.7], "r²SCAN-D4": [-1.4, 0.2, 1.4], "ωB97M(2)": [0.3, 1.6, 2.5], "CCSD(T)": [-1.6, 0.1, 1.3]}}}}, "simulated_growth": {"about": "Simulated every 25 °C. Growth is the metal's atoms a nm² in the last cycle, and counts from 0.15. It's unlimited, as in chemical vapour deposition, if it's over 30 or if a dose of the precursor by itself still deposits over a quarter as much after 200 to 1,900 s of it, on the shared steps, which lack any traps or routes that this cycle's add. That deposit may then still be changing, by tenfold or more. What one reactant deposits otherwise is named at about that share, and etching is a net loss of the metal. Such rates assume an endless supply of gas. Self-limited growth needn't be saturated, since the cycle may clear the residues that stop a reactant by itself. A window is where growth is self-limited, the metal's share of the deposit is within 9 at.% of the film's, the precursor doesn't go on depositing with its residues, and no foreign solid is named. One is named only if it's favoured at the end of every dose (in unlimited growth, of the precursor's), among the elements and the incomplete set of compounds, nearly all binary, that were calculated. The face also has to hold over one atom a nm² of each of its foreign elements, even if only in whole ligands, so a solid may be favoured within a window too. Of several, the one that gains most for each of its atoms is named, though another may be more stable. Where the cycles swing, and no solid passes that test in all of them, one that passes it in over half of them is named. Wherever growth passed those tests as self-limited, up to five cycles were also run with the precursor's dose 100 times as long, and likewise with that of any co-reactant with Al or Zn. The precursor's part of a deposit is its metal, and that co-reactant's is all the rest. Unless that part was then under 4.5 atoms a nm², or under 7.5 times the usual growth, whole runs followed with the dose 10 and 100 times as long, and one that swings gives its mean. A rise from one length to the next is steep if each usual dose's length adds over 0.15 atoms a nm², and over a quarter of the usual growth. Growth doesn't count as self-limited where that part passes 45 atoms a nm² (80 for the precursor on a metal, with a co-reactant of Si or B, or with one of Al or Zn where the precursor alone deposits under 0.15) with or after a steep rise, even if it then levels off. Where the hundredfold dose gave under 45, but over 13.5 and over 22.5 times the usual growth, a dose 1,000 times as long was run too, which counts only if its own rise is steep. All those runs start from the clean face, which a longer dose can poison sooner, so a rise can be missed. The amounts are given up to 400 °C, and not for the further runs. All four functionals put every checked deposition from a halide, a carbonyl or RuO4 too far uphill, by about half of its enthalpy's mean size, so a lack of growth, or etching, may be false even where they agree.", "doubt": "The precursor's carbon has no sink in the model's main runs, so any that stays shuts the face, and limits the growth by assumption. A lack of deposition by the precursor alone, or a window's upper end, is therefore no sign that it's stable. In the other limit, if its carbon can also become graphite with no barrier, which may be too easy, the precursor alone first goes on depositing at 375 °C in rev-vdW-DF2. Only bare C atoms and chains become graphite, so any other fragments can jam the face, and delay that by over 100 K. RhO2 leaves as fast as its vapour pressure in the model allows at 350 °C in RPBE. That rate is an upper bound, and the pressure can be several powers of ten off, so any etching, onset or end of growth there is unsure. At 175 °C in optB88-vdW the cycles don't settle, but swing, and their mean is given. Such swings need the model's uniform layer, and may not be real. Whether rev-vdW-DF2 has a window rests on which adsorbates are assumed to crowd each other.", "rev-vdW-DF2": {"outcomes": {"50 to 150 °C": "no growth of Rh, with solid RhO2 favoured", "175 to 650 °C": "self-limited growth"}, "°C": [100, 150, 200, 250, 300, 350, 400], "Rh in a cycle": [0, 0, 3.5, 3.2, 2.5, 2.3, 2.3], "Rh from the precursor alone, with no sink for its carbon": [0, 0, 0, 0, 0, 0, 0], "Rh from the precursor alone, if its residues can form solids, and its carbon graphite, with no barrier": [0, 0, 0, 0, 0, 0, 2.4], "C left in broken ligands by its first dose": [17, 18, 19, 19, 19, 18, 18], "at_150_°C_where_the_cycles_give_no_growth": {"left_on_each_nm2": {"O*": 16, "RhO(chd)*": 2.4, "CCHC*": 0.21, "CHCCH*": 0.19}}}, "r²SCAN+rVV10": {"outcomes": {"50 to 175 °C": "no growth of Rh, with solid RhO2 favoured", "200 °C": "self-limited growth, with solid Rh2O3 favoured", "225 to 650 °C": "self-limited growth"}, "°C": [100, 150, 200, 250, 300, 350, 400], "Rh in a cycle": [0, 0, 1.5, 3.4, 3.3, 3.0, 2.5], "Rh from the precursor alone, with no sink for its carbon": [0, 0, 0, 0, 0, 0, 0], "Rh from the precursor alone, if its residues can form solids, and its carbon graphite, with no barrier": [0.013, 0, 0, 0, 0, 0, 2.7], "C left in broken ligands by its first dose": [18, 18, 19, 19, 19, 19, 19], "at_175_°C_where_the_cycles_give_no_growth": {"left_on_each_nm2": {"O*": 16, "RhO(chd)*": 2.6}}}, "optB88-vdW": {"outcomes": {"50 to 150 °C": "no growth of Rh, with solid RhO2 favoured", "175 °C": "self-limited growth, with solid RhO2 favoured", "200 to 650 °C": "self-limited growth"}, "°C": [100, 150, 200, 250, 300, 350, 400], "Rh in a cycle": [0, 0, 3.6, 3.5, 3.0, 3.0, 2.6], "Rh from the precursor alone, with no sink for its carbon": [0, 0, 0, 0, 0, 0, 0], "Rh from the precursor alone, if its residues can form solids, and its carbon graphite, with no barrier": [0, 0, 0, 0, 0, 0.021, 2.7], "where_the_layer_swings_from_cycle_to_cycle_so_that_the_last_ones'_mean_is_given": "175 °C", "C left in broken ligands by its first dose": [16, 17, 19, 19, 19, 19, 18], "at_150_°C_where_the_cycles_give_no_growth": {"left_on_each_nm2": {"O*": 16, "CHCCH*": 2.8, "RhO(chd)*": 1.2}}}, "RPBE": {"outcomes": {"50 to 350 °C": "no growth of Rh, with solid RhO2 favoured", "375 to 425 °C": "no growth of Rh", "450 to 650 °C": "etching"}, "°C": [100, 150, 200, 250, 300, 350, 400], "Rh in a cycle": [0, 0, 0, 0, 0, -0.068, -0.13], "Rh from the precursor alone, with no sink for its carbon": [0, 0, 0, 0, 0, 0, 0], "Rh from the precursor alone, if its residues can form solids, and its carbon graphite, with no barrier": [0, 0, 0, 0, 0, 0, 0], "C left in broken ligands by its first dose": [0, 0, 0, 0, 0, 0, 0], "at_400_°C_where_the_cycles_give_no_growth": {"left_on_each_nm2": {"O*": 7.9}}}, "rev-vdW-DF2, if every adsorbate crowds every other": {"50 to 225 °C": "no growth of Rh, with solid RhO2 favoured", "250 to 325 °C": "no growth of Rh, with solid C favoured", "350 to 475 °C": "self-limited growth, with solid C favoured", "500 to 650 °C": "self-limited growth"}}, "one_simulated_cycle": {"about": "Cycle 3 of rev-vdW-DF2's simulation at 300 °C, on each nm². Only the largest amounts are given.", "doses": [{"dose": "Rh(MeCp)(chd)", "gases_given_off_less_taken_up": {"H2(g)": 5.6, "H2O(g)": 4.0, "CO2(g)": 3.2, "Rh(MeCp)(chd)(g)": -2.5, "C6H6(g)": 1.5, "CO(g)": 0.42, "chd(g)": 0.0096}, "left_after_its_purge": {"O*": 3.1, "CCHCHC*": 2.1, "CCHCHCHC*": 1.8, "C*": 0.16}}, {"dose": "O3", "gases_given_off_less_taken_up": {"O2(g)": 24000000, "O3(g)": -16000000, "CO2(g)": 18, "H2O(g)": 4.1, "H2(g)": 0.72}, "left_after_its_purge": {"O*": 14}}]}, "simulated_window_up_to_400_°C": {"rev-vdW-DF2": "175 to 400 °C", "r²SCAN+rVV10": "225 to 400 °C", "optB88-vdW": "200 to 400 °C", "RPBE": "none", "agreement": "The functionals disagree on whether there is one.", "rev-vdW-DF2, if every adsorbate crowds every other": "none", "rev-vdW-DF2, if the steps whose tops weren't found have no barrier": "175 to 400 °C", "what the precursor's own deposition leaves of each window if its carbon can also become graphite with no barrier": {"rev-vdW-DF2": "175 to 350 °C", "r²SCAN+rVV10": "225 to 375 °C", "optB88-vdW": "200 to 350 °C"}, "caveat": "Within rev-vdW-DF2's window, a long dose of the precursor by itself favours solid C. It might go on decomposing on that solid, which the model can't show, so a real window may end far lower.", "solids_within_a_cycle": "At 300 °C rev-vdW-DF2 favours solid C after Rh(MeCp)(chd), by 0.78 eV an atom; and RhO2 after O3, by 1.18 eV an atom. The model keeps such atoms on top, for another dose to remove, so a real film may be less pure, or that solid.", "self-limited growth, without the window's other conditions": {"rev-vdW-DF2": "175 to 400 °C", "r²SCAN+rVV10": "200 to 400 °C", "optB88-vdW": "175 to 400 °C", "RPBE": "none"}}}